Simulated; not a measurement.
{"formula": "BaCaSn", "space_group": "P4/nmm", "property": "Mössbauer parameters", "of": {"nucleus": "119Sn"}, "method": {"name": "r²SCAN", "program": "dft", "known_error": "In our tests its isomer shifts missed 27 measured ones by 0.12 mm/s on average, and its splittings were typically a quarter off, and too large for tin(II)."}, "notes": ["The parameters are for atoms at rest. Velocities are for the γ ray of 23.87 keV. The splitting has the sign of eQVzz, for the excited level's tabulated quadrupole moment Q of −132 mb (Stone, IAEA, INDC(NDS)-0833, 2021).", "The isomer shift is against CaSnO₃ or SnO₂, from the density at the nucleus by a straight line that is fitted to the measured shifts of 27 sites. How well it ranks similar crystals hasn't been tested.", "Spin–orbit coupling is left out, which can move the gradients at and beside Sn. In our tests it moved some heavy elements' by next to nothing, and Bi's in Bi₂Se₃ by over half.", "The remaining notes are on the crystal's structure and ground state.", "With spin–orbit coupling a gap in r²SCAN is usually too narrow, so it needn't be nearer the real one than the gap without."], "caution": "The crystal's structure or ground state is in some doubt; see the notes after the results.", "values": {"sites": {"Sn": {"isomer_shift_mm_per_s": 1.83, "quadrupole_splitting_mm_per_s": -0.25, "Vzz_1e21_V_per_m2": 3.07, "asymmetry": 0, "Vzz_axis": "along c (towards a neighbouring Ba)"}}}, "structure": {"origin_choice": 2, "cell": {"a": 5.272, "c": 8.415}, "sites": [["Ba", "2c", 0.25, 0.25, 0.3555], ["Ca", "2a", 0.75, 0.25, 0], ["Sn", "2c", 0.25, 0.25, 0.7759]], "relaxed_in": "r²SCAN", "starting_structure": "a calculated one from the Alexandria database"}, "ground_state": {"method": "r²SCAN", "program": "dft", "energy_above_hull_meV_per_atom": 11, "magnetic_order": "none"}, "notes_on_the_results": {"notes": ["By Löwdin's projections, Sn's valence shell holds 1.42 s and 3.57 p electrons, of which the p orbital along the axis of Vzz holds 1.17 electrons, and the two across it 1.20 each on average. These counts move charge from anions to cations, so they compare only between sites with like neighbours, and to about 0.03 electron. In our tests an imbalance of under 0.2 electron followed the gradient poorly. In a few test crystals an s electron was worth about +3.6 mm/s of shift, and a p electron −0.4.", "The remaining notes are on the crystal's structure and ground state.", "The crystal lies 11 meV per atom above another structure of this formula, one from the Materials Project in space group Pnma.", "In r²SCAN, a gap as narrow as this crystal's is often half the real one, or less."]}, "run_times": {"this_property": ["r²SCAN single point with electric field gradients (6 atoms, 150 k-points): 8 s on 4 vCPUs (AMD EPYC).", "r²SCAN single point (6 atoms, 150 k-points): 8 s on 4 vCPUs (AMD EPYC).", "Together these used 64 vCPU-seconds."]}}